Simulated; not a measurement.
{"formula": "Ba3Sr2Al5Sn", "space_group": "P-6m2", "property": "relaxed structure and formation energy", "method": {"name": "r²SCAN", "program": "dft", "known_error": "On alloys and other crystals with few anions or none in our tests, it missed measured formation enthalpies by 0.05 eV per atom and volumes by 1.5% on average. Its competing phases and elements may have used any of our builds. Put on one zero, their energies agreed within 0.13 meV per atom in nine of ten, but about one magnetic run in fifty ended in another state."}, "notes": ["A learned potential took the relaxation's first steps, and DFT finished it. No distortion of lower symmetry was looked for, except any that an order of spins or orbitals brings, so the crystal may be unstable against one.", "The values with spin–orbit coupling rest on a further run, with no atom moved. All the others leave it out.", "The hull is built from a list of measured and predicted phases of these elements, in the same method. Most of those were relaxed by a learned potential and then loosely by DFT, which in a few left the potential's cell as it was.", "The states at the Fermi level are averaged over about 0.1 eV.", "A label such as Ba1 counts that element's sites, in the structure's order.", "The formation energy is relative to bcc Ba, fcc Sr (ferromagnetic in r²SCAN, unlike the real metal; the moments lower that metal by about 8 meV per Sr atom), fcc Al and grey Sn.", "Our list of phases has no other structure of this formula, so none was compared.", "r²SCAN puts grey tin, the reference for Sn, about 0.1 eV per atom too far below white tin, the metal (against the real difference in Mehl et al., arXiv:2010.07168). So a metal's formation energy can be about 0.1 eV too high for each Sn atom, as our fit to measured intermetallics also finds, with a wide scatter. That changes its energy above the hull only where elemental Sn is a competing phase."], "structure": {"cell": {"a": 6.005, "c": 11.06}, "sites": [["Ba", "1a", 0, 0, 0], ["Ba", "2h", "1/3", "2/3", 0.3274], ["Sr", "2i", "2/3", "1/3", 0.1986], ["Al", "2g", 0, 0, 0.3194], ["Al", "3k", 0.8231, 0.1769, 0.5], ["Sn", "1c", "1/3", "2/3", 0]], "relaxed_in": "r²SCAN", "before_relaxation": {"source": "a calculated one from the Open Quantum Materials Database", "space_group": "P-6m2", "cell": {"a": 6.043, "c": 10.978}, "sites": [["Ba", "1a", 0, 0, 0], ["Ba", "2h", "1/3", "2/3", 0.3279], ["Sr", "2i", "2/3", "1/3", 0.1994], ["Al", "2g", 0, 0, 0.3198], ["Al", "3k", 0.8202, 0.1798, 0.5], ["Sn", "1c", "1/3", "2/3", 0]]}}, "values": {"formation_energy_eV_per_atom": -0.398, "energy_above_hull_meV_per_atom": 45, "cohesive_energy_eV_per_atom": 3.21, "band_gap_eV": 0.0, "states_at_fermi_level_per_eV_per_atom": 0.41, "unenhanced_sommerfeld_coefficient_mJ_per_K2_per_mol_of_atoms": 0.97, "density_g_per_cm3": 4.04, "volume_Å3_per_atom": 31.4, "magnetic_order": "none", "formation_energy_with_spin_orbit_eV_per_atom": -0.399, "band_gap_with_spin_orbit_eV": 0.0, "states_at_fermi_level_with_spin_orbit_per_eV_per_atom": 0.41, "dimensions_of_bonding": 3, "is_polar": false, "nearest_neighbours_Å": {"Al–Al": 2.72, "Ba–Al": 3.47, "Ba–Sn": 3.47, "Sr–Al": 3.71}, "neighbours": {"Ba1": "3 Sn at 3.47 Å, 2 Al at 3.53 Å and 6 Sr at 4.10 Å", "Ba2": "9 Al (3 at 3.47 and 6 at 3.56 Å), 1 Sn at 3.62 Å, 3 Sr at 3.75 Å and 1 Ba at 3.82 Å", "Sr": "6 Al (3 at 3.71 and 3 at 3.72 Å), 6 Ba (3 at 3.75 and 3 at 4.10 Å), 3 Sn at 4.10 Å and 1 Sr at 4.39 Å", "Al1": "3 Al at 2.72 Å, 4 Ba (3 at 3.47 and 1 at 3.53 Å) and 3 Sr at 3.72 Å", "Al2": "6 Al (2 at 2.72, 2 at 2.82 and 2 at 3.19 Å), 4 Ba at 3.56 Å and 2 Sr at 3.71 Å [distorted icosahedron]", "Sn": "5 Ba (3 at 3.47 and 2 at 3.62 Å) and 6 Sr at 4.10 Å"}, "lowest_mixture_of_other_formulas": [{"formula": "Ba4SrAl5Sn", "space_group": "P-6m2", "share_of_atoms": 0.5, "formation_energy_eV_per_atom": -0.446, "structure_is_from": "OQMD"}, {"formula": "Ba2Sr3Al5Sn", "space_group": "P-6m2", "share_of_atoms": 0.5, "formation_energy_eV_per_atom": -0.44, "structure_is_from": "OQMD"}], "energy_above_that_mixture_meV_per_atom": 45}, "notes_on_the_results": {"notes": ["No moments survive from a start with parallel spins."]}, "run_times": {"relaxation_and_ground_state": ["The learned potential PET-MAD, first guess at the structure, which DFT may not use (11 atoms): 10 s on 4 vCPUs (Intel Xeon).", "r²SCAN single point, 4 runs (11 atoms): from 9 s (144 k-points, light settings) to 17 s (144 k-points, spin-polarised, light settings) on 4 vCPUs (AMD EPYC), summing to 50 s.", "r²SCAN relaxation (11 atoms, 144 k-points, 5 steps): 6 s on 16 vCPUs (AMD EPYC).", "r²SCAN single point with band energies (11 atoms, 196 k-points, bands at 84 k-points): 9 s on 16 vCPUs (AMD EPYC).", "r²SCAN single point with density of states (11 atoms, 75 k-points, 600-point k-mesh for the density of states): 18 s on 4 vCPUs (AMD EPYC).", "r²SCAN+SOC single point with density of states (11 atoms, 75 k-points, 600-point k-mesh for the density of states): 31 s on 16 vCPUs (Intel Xeon).", "Together these used 17 vCPU-minutes."]}}